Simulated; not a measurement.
{"formula": "InTaO4", "space_group": "Cmmm", "property": "relaxed structure and formation energy", "method": {"name": "r²SCAN", "program": "dft", "known_error": "On oxides and halides in our tests, it missed measured formation enthalpies by 0.07 eV per atom and volumes by 1% on average. Its competing phases and elements may have used any of our builds. Put on one zero, their energies agreed within 0.13 meV per atom in nine of ten, but about one magnetic run in fifty ended in another state."}, "notes": ["A learned potential took the relaxation's first steps, and DFT finished it. No distortion of lower symmetry was looked for, except any that an order of spins or orbitals brings, so the crystal may be unstable against one.", "The values with spin–orbit coupling rest on a further run, with no atom moved. All the others leave it out.", "The hull is built from a list of measured and predicted phases of these elements, in the same method. Most of those were relaxed by a learned potential and then loosely by DFT, which in a few left the potential's cell as it was.", "In our tests the cohesive energies of 22 transition metals missed by 0.4 eV per atom on average, and a compound carries its elements' errors in proportion.", "A label such as O1 counts that element's sites, in the structure's order.", "The formation energy is relative to tetragonal In, bcc Ta and O₂ molecules.", "In a wide-gap oxide of Ti, V, Nb, Ta, Mo or W, the gap in r²SCAN is typically 0 to 15% below the measured edge of absorption, by our tests."], "structure": {"cell": {"a": 6.754, "b": 6.981, "c": 3.144}, "sites": [["In", "2a", 0, 0, 0], ["Ta", "2c", 0.5, 0, 0.5], ["O", "4h", 0.2104, 0, 0.5], ["O", "4i", 0, 0.3185, 0]], "relaxed_in": "r²SCAN", "before_relaxation": {"source": "a calculated one from the Alexandria database", "space_group": "Cmmm", "cell": {"a": 6.834, "b": 7.094, "c": 3.168}, "sites": [["In", "2a", 0, 0, 0], ["Ta", "2c", 0.5, 0, 0.5], ["O", "4h", 0.2107, 0, 0.5], ["O", "4i", 0, 0.3199, 0]]}}, "values": {"formation_energy_eV_per_atom": -2.58, "energy_above_hull_meV_per_atom": 52, "cohesive_energy_eV_per_atom": 6.2, "band_gap_eV": 3.05, "gap_is_direct": true, "least_direct_gap_eV": 3.05, "density_g_per_cm3": 8.06, "volume_Å3_per_atom": 12.35, "magnetic_order": "none", "formation_energy_with_spin_orbit_eV_per_atom": -2.576, "band_gap_with_spin_orbit_eV": 3.05, "least_direct_gap_with_spin_orbit_eV": 3.05, "dimensions_of_bonding": 3, "is_polar": false, "nearest_neighbours_Å": {"Ta–O": 1.96, "In–O": 2.12}, "neighbours": {"In": "6 O (4 at 2.12 and 2 at 2.22 Å) [InO₆ octahedron, angles 84 to 96°]", "Ta": "6 O (2 at 1.96 and 4 at 2.02 Å) [TaO₆ octahedron, angles 78 to 102°]", "O1": "1 Ta at 1.96 Å and 2 In at 2.12 Å", "O2": "2 Ta at 2.02 Å (102° apart) and 1 In at 2.22 Å"}, "shortest_distances_of_other_pairs_Å": {"In–In": 3.14, "Ta–Ta": 3.14, "In–Ta": 3.73}, "lowest_mixture_of_other_formulas": [{"formula": "Ta2O5", "space_group": "C2/c", "share_of_atoms": 0.583, "formation_energy_eV_per_atom": -3.09, "structure_is_by_analogy": true}, {"formula": "In2O3", "space_group": "Ia-3", "share_of_atoms": 0.417, "formation_energy_eV_per_atom": -1.851, "structure_is_from": "the Materials Project"}], "energy_above_that_mixture_meV_per_atom": -6}, "measured": ["Measured on TaInO4 (P2/c): volume 11.98 Å³/atom (diffraction)."], "notes_on_the_results": {"notes": ["Through its 6 O, In shares edges with 2 In, and corners with 8 Ta. Through its 6 O, Ta shares edges with 2 Ta, and corners with 8 In.", "The crystal lies 52 meV per atom above another structure of this formula, a measured one (COD 4329321) in space group P2/c. That structure has a formation energy of −2.632 eV per atom and 12.1 Å³ per atom, and is listed with 12 atoms in its primitive cell. On its own mesh of k-points, that structure's gap is 4.3 eV in r²SCAN.", "No moments survive from a start with parallel spins.", "The band gap is direct, at Γ."]}, "run_times": {"relaxation_and_ground_state": ["The learned potential PET-MAD, first guess at the structure, which DFT may not use (6 atoms): 13 s on 4 vCPUs (AMD EPYC).", "r²SCAN single point, 3 runs (6 atoms): from 5 s (72 k-points) to 8 s (512 k-points) on 4 vCPUs (AMD EPYC), summing to 21 s.", "r²SCAN relaxation (6 atoms, 128 k-points, 5 steps): 8 s on 4 vCPUs (AMD EPYC).", "r²SCAN single point with band energies, 2 runs (6 atoms, 128 k-points): 5 s (bands at 4 k-points) and 7 s (bands at 141 k-points) on 4 vCPUs (AMD EPYC).", "r²SCAN+SOC single point with band energies (6 atoms, 72 k-points, bands at 10 k-points): 8 s on 4 vCPUs (AMD EPYC).", "Together these used 4.1 vCPU-minutes."]}}